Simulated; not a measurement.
{"formula": "La4Ga2O", "space_group": "I4/mmm", "property": "Bader charges", "method": {"name": "r²SCAN, with Bader's analysis of the density", "program": "our DFT code", "known_error": "In our tests on over 100 crystals, our DFT code's and VASP's mean charges of an element differed by 0.01 e in the median, and by about 0.3 e at most, in perchlorates, where our DFT code's match a calculation with all the electrons."}, "notes": ["A Bader charge is not an oxidation state: in a salt it's usually smaller, and in an alloy it also counts how the atoms share the space.", "Our own script averages the atoms' charges, and gives any maximum of the density on a bond between two like atoms of a non-metal or metalloid to those atoms.", "Electrons between the atoms, as in an electride, count as an atom's unless the density has a maximum there."], "values": {"mean_charges_e": {"La": 1.3, "Ga": -1.88, "O": -1.44}, "mean_basin_volumes_Å3": {"La": 26.0, "Ga": 38.7, "O": 13.2}}, "structure": {"cell": {"a": 4.863, "c": 16.47}, "sites": [["La", "4c", 0, 0.5, 0], ["La", "4e", 0, 0, 0.1803], ["Ga", "4e", 0, 0, 0.366], ["O", "2a", 0, 0, 0]], "relaxed_in": "r²SCAN", "starting_structure": "a calculated one from the Alexandria database"}, "ground_state": {"method": "r²SCAN", "program": "our DFT code", "energy_above_hull_meV_per_atom": 71, "magnetic_order": "none"}, "run_times": {"this_property": ["Our DFT code, r²SCAN single point with Bader charges (7 atoms, 512 k-points): 17 s on 4 vCPUs (AMD EPYC)."]}}